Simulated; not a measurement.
{"formula": "Sr3Al2Ge4", "space_group": "C2/m", "property": "vacancy", "of": {"defect": "Sr vacancy", "site": ["Sr", "4i", 0.3951, 0, 0.3137], "charge": 0}, "method": {"name": "r²SCAN supercell, relaxed in a fixed cell", "program": "dft", "known_error": "In 25 pure metals the vacancy's energy was 0.3 eV from the measured one on average and up to 1.1 eV off; no alloy or metallic compound was checked, and of magnetic compounds only two oxides, whose O vacancies were 0.3 and 0.9 eV too high."}, "notes": ["It is in a supercell of 72 atoms that repeats every 12.2 Å.", "In the compound the chemical potential of Sr is at most its element's, and wherever it is lower, the vacancy costs less by as much.", "An element's sites are numbered in the order in which the structure lists them."], "caution": "Some of these results are doubtful; see the notes after them.", "structure": {"cell": {"a": 12.732, "b": 4.176, "c": 8.881, "beta": 110.5}, "sites": [["Sr", "2a", 0, 0, 0], ["Sr", "4i", 0.3951, 0, 0.3137], ["Al", "4i", 0.2946, 0, 0.6492], ["Ge", "4i", 0.1077, 0, 0.3912], ["Ge", "4i", 0.2882, 0, 0.9444]], "relaxed_in": "r²SCAN", "starting_structure": "a calculated one from the Materials Project"}, "values": {"formation_energy_with_its_atom_put_in_its_element_eV": 2.41, "the_same_with_no_atom_moved_eV": 2.8, "element_as": "fcc Sr (space group Fm-3m, ferromagnetic in r²SCAN, unlike the real metal; the moments lower that metal by about 8 meV per Sr atom)", "change_of_net_moment_muB": 0.0}, "ground_state": {"method": "r²SCAN", "program": "dft", "energy_above_hull_meV_per_atom": 0, "magnetic_order": "none"}, "notes_on_the_results": {"notes": ["Of the sites that DFT relaxed, the cheapest is Sr2. The energy with no atom moved is rough, since it adds the gain by relaxing as found on the relaxation's coarser k-points.", "Relaxing moves the nearest atoms: 7 Ge by between 0.08 Å inwards and 0.05 Å outwards; 3 Al by 0.11 Å inwards on average; 1 Sr by 0.37 Å inwards.", "The defect shifts the Fermi level of so small a cell, so the energy can lie 0.5 eV above a lone defect's.", "The final run's finer k-points lowered the vacancy's energy by 0.13 eV, which is included. A learned potential (PET-OMat) gave DFT its first guesses, and found no other low minimum by pushing the atoms around this vacancy. From the undistorted crystal, DFT reached the same energy. Also relaxed: Sr1, 0.60 eV higher (its largest move is Sr's 0.11 Å). That comparison is only on the relaxation's coarser k-points.", "The remaining notes are on the crystal's structure and ground state.", "The ground state's bands, in r²SCAN, touch or overlap only slightly, and that functional can close a real gap."]}, "run_times": {"this_property": ["The learned potential PET-OMat, relaxations of a supercell with a vacancy (71 atoms, 2 defect positions): 44 s on 16 vCPUs (AMD EPYC).", "r²SCAN relaxation in a fixed cell, 4 runs (9 k-points): from 38 s (72 atoms, 4 steps) to 63 s (71 atoms, 5 steps) on 16 vCPUs (AMD EPYC), summing to 3.0 min.", "r²SCAN single point, 10 runs: from 11 s (9 atoms, 216 k-points) to 84 s (71 atoms, 9 k-points, spin-polarised) on 16 vCPUs (AMD EPYC), summing to 8.5 min.", "r²SCAN single point (9 atoms, 72 k-points): 11 s on 4 vCPUs (AMD EPYC).", "Together these used 3.3 vCPU-hours.", "Its runs, timed or not, include those on the perfect crystal, but not any shared ones behind its element's energy."]}}